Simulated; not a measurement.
{"formula": "Mg2Ag3Ga", "space_group": "P2/m", "property": "relaxed structure and formation energy", "method": {"name": "r²SCAN", "program": "dft", "known_error": "On alloys and other crystals with few anions or none in our tests, it missed measured formation enthalpies by 0.05 eV per atom and volumes by 1.5% on average. Its competing phases and elements may have used any of our builds. Put on one zero, their energies agreed within 0.13 meV per atom in nine of ten, but about one magnetic run in fifty ended in another state."}, "notes": ["The hull is built from a list of measured and predicted phases of these elements, in the same method. Most of those were relaxed by a learned potential and then loosely by DFT, which in a few left the potential's cell as it was.", "In our tests the cohesive energies of 22 transition metals missed by 0.4 eV per atom on average, and a compound carries its elements' errors in proportion.", "The states at the Fermi level are averaged over about 0.1 eV.", "A label such as Mg1 counts that element's sites, in the structure's order.", "The formation energy is relative to hcp Mg, fcc Ag and α-Ga.", "Our list of phases has no other structure of this formula, so none was compared."], "values": {"formation_energy_eV_per_atom": -0.134, "energy_above_hull_meV_per_atom": 23, "cohesive_energy_eV_per_atom": 2.61, "band_gap_eV": 0.0, "states_at_fermi_level_per_eV_per_atom": 0.26, "unenhanced_sommerfeld_coefficient_mJ_per_K2_per_mol_of_atoms": 0.61, "density_g_per_cm3": 7.0, "volume_Å3_per_atom": 17.48, "magnetic_order": "none", "dimensions_of_bonding": 3, "is_polar": false, "nearest_neighbours_Å": {"Ag–Ga": 2.74, "Mg–Ag": 2.81}, "neighbours": {"Mg1": "8 Ag (4 at 2.81 and 4 at 2.96 Å) and 6 Mg (2 at 3.26, 2 at 3.27 and 2 at 3.28 Å)", "Mg2": "8 Ag (4 at 2.84 and 4 at 2.85 Å), 4 Ga (2 at 3.16 and 2 at 3.18 Å) and 2 Mg at 3.28 Å", "Mg3": "8 Ag (2 at 2.82, 2 at 2.83 and 4 at 2.88 Å), 4 Mg (1 at 3.26 and 3 at 3.27 Å) and 2 Ga at 3.28 Å", "Ag1": "2 Ga at 2.74 Å, 6 Mg (2 at 2.81, 2 at 2.82 and 2 at 2.84 Å) and 6 Ag (1 at 3.22, 2 at 3.32 and 3 at 3.33 Å)", "Ag2": "3 Ga (2 at 2.78 and 1 at 2.84 Å), 5 Mg at 2.83 to 2.96 Å and 5 Ag at 3.09 to 3.33 Å", "Ga": "8 Ag (2 at 2.74, 4 at 2.78 and 2 at 2.84 Å) and 4 Mg (1 at 3.16, 1 at 3.18 and 2 at 3.28 Å)"}, "shortest_distances_of_other_pairs_Å": {"Ga–Ga": 3.47}, "lowest_mixture_of_other_formulas": [{"formula": "MgAgGa", "space_group": "P-62m", "share_of_atoms": 0.5, "formation_energy_eV_per_atom": -0.156, "structure_is_by_analogy": true}, {"formula": "MgAg3", "space_group": "Cmcm", "share_of_atoms": 0.333, "formation_energy_eV_per_atom": -0.13, "structure_is_by_analogy": true}, {"formula": "MgAg", "space_group": "Pm-3m", "share_of_atoms": 0.167, "formation_energy_eV_per_atom": -0.211, "structure_is_from": "the Materials Project"}], "energy_above_that_mixture_meV_per_atom": 23}, "structure": {"cell": {"a": 4.606, "b": 6.553, "c": 7.313, "beta": 108.1}, "sites": [["Mg", "1a", 0, 0, 0], ["Mg", "1b", 0, 0.5, 0], ["Mg", "2m", 0.3329, 0, 0.6671], ["Ag", "2j", 0.5, 0.2457, 0], ["Ag", "4o", 0.173, 0.2646, 0.3446], ["Ga", "2n", 0.343, 0.5, 0.6873]], "relaxed_in": "r²SCAN", "before_relaxation": {"source": "a calculated one from the Alexandria database", "space_group": "P2/m", "cell": {"a": 4.723, "b": 6.489, "c": 7.421, "beta": 108.22}, "sites": [["Mg", "1a", 0, 0, 0], ["Mg", "1b", 0, 0.5, 0], ["Mg", "2m", 0.3367, 0, 0.6684], ["Ag", "2j", 0.5, 0.2487, 0], ["Ag", "4o", 0.1677, 0.2583, 0.3419], ["Ga", "2n", 0.345, 0.5, 0.681]]}}, "notes_on_the_results": {"notes": ["DFT reaches this structure both by itself and after a learned potential has taken the relaxation's first steps. No distortion of lower symmetry was looked for, except any that an order of spins or orbitals brings, so the crystal may be unstable against one.", "The crystal's structure is within 0.1 Å of space group Cmmm.", "The relaxed crystal is itself among the listed phases, one from Alexandria.", "No lower state came from starting with parallel spins."]}, "run_times": {"relaxation_and_ground_state": ["The learned potential PET-MAD, first guess at the structure, which DFT may not use (12 atoms): 14 s on 4 vCPUs (Intel Xeon).", "r²SCAN single point, 5 runs (12 atoms): from 12 s (54 k-points, spin-polarised) to 42 s (160 k-points, spin-polarised, light settings) on 4 vCPUs, summing to 2.2 min.", "r²SCAN relaxation, 3 runs (12 atoms): from 18 s (72 k-points, 5 steps) to 1.7 min (200 k-points, 11 steps) on 4 vCPUs (Intel Xeon 6975P-C), summing to 3.0 min.", "r²SCAN single point with band energies (12 atoms, 192 k-points, bands at 320 k-points): 39 s on 4 vCPUs (Intel Xeon 6975P-C).", "Together these used 25 vCPU-minutes."]}}